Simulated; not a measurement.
{"formula": "Y2CrNiSi2C", "space_group": "Cm", "property": "relaxed structure and formation energy", "method": {"name": "r²SCAN", "program": "dft", "known_error": "On magnetic metals in our tests, it missed measured formation enthalpies by 0.08 eV per atom and volumes by 2% on average. Its competing phases and elements may have used any of our builds. Put on one zero, their energies agreed within 0.13 meV per atom in nine of ten, but about one magnetic run in fifty ended in another state."}, "notes": ["A learned potential took the relaxation's first steps, and DFT finished it. No distortion of lower symmetry was looked for, except any that an order of spins or orbitals brings, so the crystal may be unstable against one.", "The hull is built from a list of measured and predicted phases of these elements, in the same method. Most of those were relaxed by a learned potential and then loosely by DFT, which in a few left the potential's cell as it was.", "In our tests the cohesive energies of 22 transition metals missed by 0.4 eV per atom on average, and a compound carries its elements' errors in proportion.", "The states at the Fermi level are averaged over about 0.1 eV.", "A label such as Y1 counts that element's sites, in the structure's order.", "Our list of phases has no other structure of this formula, so none was compared.", "r²SCAN puts the magnetic metals Cr, Fe and Co too low in energy beside many of their compounds, so one that has been made can seem unstable, most of all where that element is among its competing phases. In our tests, the formation energies of CoSb, Co₂P, Zr₂Co, HfCo₂, FeGe, FeSi and Cr₃Si lay about 0.1 to 0.2 eV per atom above measured ones, but those of Pt's alloys with Cr or Fe (CrPt₃, FePt, FePt₃ and Fe₃Pt) lay about as far below.", "r²SCAN can give a metal moments that are too large, or that the real one lacks, and can choose the wrong order."], "caution": "Some of these results are doubtful; see the notes after them.", "structure": {"cell": {"a": 10.693, "b": 3.903, "c": 6.879, "beta": 128.99}, "sites": [["Y", "2a", 0, 0, 0], ["Y", "2a", 0.1269, 0, 0.5855], ["Cr", "2a", 0.363, 0, 0.2031], ["Ni", "2a", 0.7666, 0, 0.381], ["Si", "2a", 0.408, 0, 0.5925], ["Si", "2a", 0.7073, 0, 0.9806], ["C", "2a", 0.5583, 0, 0.2878]], "relaxed_in": "r²SCAN", "before_relaxation": {"source": "a calculated one from the Open Quantum Materials Database", "space_group": "Cm", "cell": {"a": 10.753, "b": 3.93, "c": 6.863, "beta": 129.12}, "sites": [["Y", "2a", 0, 0, 0], ["Y", "2a", 0.1249, 0, 0.5867], ["Cr", "2a", 0.3631, 0, 0.203], ["Ni", "2a", 0.7674, 0, 0.3869], ["Si", "2a", 0.4068, 0, 0.5924], ["Si", "2a", 0.7112, 0, 0.9902], ["C", "2a", 0.5578, 0, 0.2882]]}}, "values": {"formation_energy_eV_per_atom": -0.646, "energy_above_hull_meV_per_atom": 36, "cohesive_energy_eV_per_atom": 5.41, "band_gap_eV": 0.0, "states_at_fermi_level_per_eV_per_atom": 0.44, "unenhanced_sommerfeld_coefficient_mJ_per_K2_per_mol_of_atoms": 1.05, "density_g_per_cm3": 5.31, "volume_Å3_per_atom": 15.94, "magnetic_order": "ferromagnetic", "kind_of_order_is_decided_in_this_method": false, "net_moment_μB_per_formula_unit": 1.46, "dimensions_of_bonding": 3, "is_polar": true, "nearest_neighbours_Å": {"Cr–C": 1.78, "Ni–C": 1.89, "Ni–Si": 2.33, "Cr–Si": 2.39, "Y–C": 2.56}, "neighbours": {"Y1 and Y2": "2 C at 2.56 to 2.58 Å (98 to 99° apart), 5 Si at 2.98 to 3.07 Å, 3 Ni at 3.07 to 3.31 Å, 3 Cr at 3.06 to 3.31 Å and 3 Y at 3.34 to 3.68 Å [more Si from 3.64 Å]", "Cr": "1 C at 1.78 Å, 3 Si (2 at 2.39 and 1 at 2.41 Å), 2 Ni at 2.82 Å and 6 Y at 3.06 to 3.31 Å", "Ni": "1 C at 1.89 Å, 3 Si (2 at 2.33 and 1 at 2.41 Å), 2 Cr at 2.82 Å and 6 Y at 3.07 to 3.31 Å", "Si1": "2 Ni at 2.33 Å, 1 Cr at 2.41 Å, 1 Si at 2.57 Å and 5 Y (1 at 2.98, 2 at 3.03 and 2 at 3.07 Å) [1 more Y at 3.64 Å]", "Si2": "2 Cr at 2.39 Å, 1 Ni at 2.41 Å, 1 Si at 2.57 Å and 5 Y (2 at 3.00, 2 at 3.02 and 1 at 3.05 Å)", "C": "1 Cr at 1.78 Å, 1 Ni at 1.89 Å (Cr–C–Ni 179°) and 4 Y (2 at 2.56 and 2 at 2.58 Å) [CCrNiY₄ octahedron, angles 81 to 99°]"}, "shortest_distances_of_other_pairs_Å": {"Cr–Cr": 3.9, "Ni–Ni": 3.9}, "lowest_mixture_of_other_formulas": [{"formula": "Y2Cr2Si2C", "space_group": "C2/m", "share_of_atoms": 0.412, "formation_energy_eV_per_atom": -0.595, "structure_is_from": "Alexandria"}, {"formula": "YNi2Si2", "space_group": "I4/mmm", "share_of_atoms": 0.326, "formation_energy_eV_per_atom": -0.873, "structure_is_from": "the Materials Project"}, {"formula": "Y12Cr5C15", "space_group": "P-62m", "share_of_atoms": 0.16, "formation_energy_eV_per_atom": -0.419, "structure_is_by_analogy": true}, {"formula": "Y3NiSi3", "space_group": "C2/m", "share_of_atoms": 0.088, "formation_energy_eV_per_atom": -0.897, "structure_is_from": "our own calculations"}, {"formula": "Y4C7", "space_group": "P2_1/c", "share_of_atoms": 0.014, "formation_energy_eV_per_atom": -0.451, "structure_is_from": "the Materials Project"}], "energy_above_that_mixture_meV_per_atom": 36}, "notes_on_the_results": {"notes": ["The formation energy is relative to hcp Y (ferromagnetic in r²SCAN, unlike the real metal; the moments lower that metal by about 40 meV per Y atom), antiferromagnetic bcc Cr, ferromagnetic fcc Ni, diamond Si and graphite.", "The magnetic order is undecided, since the lowest states are too close to rank with confidence."]}, "run_times": {"relaxation_and_ground_state": ["The learned potential PET-OMat, first guess at the structure, which DFT may not use (7 atoms): 7 s on 4 vCPUs (AMD EPYC).", "r²SCAN single point, 2 runs (7 atoms): 14 s (96 k-points, spin-polarised) and 14 s (400 k-points, light settings) on 4 vCPUs (AMD EPYC).", "r²SCAN single point, 19 runs (spin-polarised): from 9 s (7 atoms, 400 k-points, light settings) to 87 s (28 atoms, 288 k-points) on 16 vCPUs (AMD EPYC), summing to 7.8 min.", "r²SCAN relaxation, 4 runs: from 17 s (7 atoms, 360 k-points, 7 steps) to 71 s (28 atoms, 84 k-points, spin-polarised, 5 steps) on 16 vCPUs (AMD EPYC), summing to 2.3 min.", "r²SCAN single point with band energies (7 atoms, 1,152 k-points, bands at 516 k-points, spin-polarised): 39 s on 16 vCPUs (AMD EPYC).", "Together these used 2.9 vCPU-hours."]}}